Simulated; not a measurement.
{"title": "The residual resistivity of amorphous Cu65Al35", "composition, at.%": {"Cu": 65.0, "Al": 35.0}, "series": ["The residual resistivity of amorphous Cu–Al"], "method": "The Kubo–Greenwood formula, summed by our own script on the levels and velocities of plane-wave PAW DFT in VASP 6.6.1, in r²SCAN, PBEsol and LDA, all on structures that PBEsol relaxed at 400 eV on 2×2×2 k-points. Each method has one self-consistent run on each cell, on 8 other inequivalent k-points, at 400 eV, with a Gaussian smearing of 0.1 eV and the PBE PAW datasets Al and Cu. The runs have no spin, and no moments were tried. A periodic cell conducts perfectly by itself, so each one's conductivity, as a mean over directions, was summed with an added scattering rate η of 0.1 to 0.5 eV (a Lorentzian's half width), and fitted to 1/(ρ + aη) + cη. The result is the cells' mean ρ, and the extrapolation is our own. The atoms are at rest, so it leaves out phonons, as well as grain boundaries, surfaces, spin–orbit coupling and localisation beyond the cell.", "structures found by": "Three glasses of 140 atoms in a cube were quenched on the learned potential PET-MAD-XS, which has no spin, with every mass set to 40 u. Each random packing was held at 2400 K for 4 ps, cooled to 720 K at a fixed volume, in 20 ps, and then further at zero pressure. The learned potential PET-MAD relaxed its atoms, and PBEsol then relaxed those and its volume. That is a far faster quench than any real one, and a deposited film may be less dense, differently ordered, partly crystalline or of several phases.", "our tests": "We haven't tested the size of the glass's cell, or the speed of its quench.", "lab check": "This method missed its lab check on glasses. r²SCAN (or PBEsol, for one with moments) was off by a factor of 1.5 on average, where our limit for passing is 1.35, against the measured resistivities of 14 amorphous alloys of transition metals with Si, Al or N. It was too low for 12 of them, and sevenfold too low for the richest in Si. It also put two of Ti with Si in the wrong order, among three pairs that differ only in composition. All were of two elements, only one had N, and none had Cu, Ru, Rh, Ir, B, C, O or two transition metals.", "doubts": ["Some of these results are doubtful; see the notes after them."], "results": {"r²SCAN": {"the residual resistivity, in µΩ·cm": 75.3, "the same from each cell alone, µΩ·cm": [84.6, 68.9, 72.3], "the same from η of 0.2 to 0.6 eV, µΩ·cm": 82.6, "states at the Fermi level, per eV and atom": 0.22}, "PBEsol": {"the residual resistivity, in µΩ·cm": 71.0, "the same from each cell alone, µΩ·cm": [78.0, 64.7, 70.3], "the same from η of 0.2 to 0.6 eV, µΩ·cm": 77.7, "states at the Fermi level, per eV and atom": 0.23}, "LDA": {"the residual resistivity, in µΩ·cm": 69.0, "the same from each cell alone, µΩ·cm": [75.2, 62.7, 69.0], "the same from η of 0.2 to 0.6 eV, µΩ·cm": 75.5, "states at the Fermi level, per eV and atom": 0.23}}, "the methods' range, as % of their mean": 9, "each element's rough share of the states at the Fermi level within the atoms' spheres, in r²SCAN, %": {"Cu": 84, "Al": 16}, "the relaxed cells, in PBEsol": {"density, g/cm³": 6.62, "shortest and typical distance from an atom of the first element to the nearest of the second, Å": {"Al–Al": [2.54, 2.73], "Al–Cu": [2.28, 2.43], "Cu–Cu": [2.31, 2.44]}}, "the first cell": {"vectors, Å": [[12.128, 0.0, 0.0], [0.0, 12.128, 0.0], [0.0, 0.0, 12.128]], "atoms, Å": [["Al", 5.97, 1.81, 6.52], ["Al", 1.75, 5.84, 4.82], ["Al", 7.44, 7.85, 0.42], ["Al", 2.2, 0.21, 4.83], ["Al", 9.42, 8.1, 10.09], ["Al", 8.88, 5.73, 11.38], ["Al", 1.27, 5.95, 8.54], ["Al", 11.45, 9.62, 11.49], ["Al", 11.68, 9.05, 6.6], ["Al", 0.98, 7.42, 10.99], ["Al", 11.23, 10.76, 8.83], ["Al", 8.75, 10.28, 4.47], ["Al", 0.42, 11.59, 2.79], ["Al", 8.97, 0.78, 0.89], ["Al", 3.68, 10.45, 0.33], ["Al", 11.15, 5.85, 4.8], ["Al", 10.39, 4.26, 2.66], ["Al", 5.33, 5.69, 8.65], ["Al", 0.57, 3.43, 1.12], ["Al", 5.07, 8.15, 3.99], ["Al", 4.43, 1.98, 10.88], ["Al", 7.26, 11.75, 2.71], ["Al", 1.9, 5.8, 0.68], ["Al", 3.85, 10.19, 9.34], ["Al", 2.42, 1.2, 0.78], ["Al", 4.64, 6.14, 0.58], ["Al", 3.25, 3.34, 4.64], ["Al", 7.24, 1.72, 9.05], ["Al", 0.12, 4.26, 6.47], ["Al", 5.04, 0.43, 4.17], ["Al", 3.31, 2.13, 7.23], ["Al", 7.17, 9.32, 6.95], ["Al", 7.29, 4.18, 7.45], ["Al", 7.71, 11.79, 10.59], ["Al", 1.33, 0.41, 8.72], ["Al", 9.19, 5.63, 8.75], ["Al", 8.92, 8.09, 2.76], ["Al", 1.32, 2.17, 10.74], ["Al", 8.35, 6.53, 6.36], ["Al", 5.09, 3.3, 0.96], ["Al", 4.66, 0.53, 8.66], ["Al", 11.27, 1.76, 7.13], ["Al", 10.7, 3.73, 11.0], ["Al", 7.4, 4.24, 2.71], ["Al", 3.08, 4.03, 9.37], ["Al", 2.41, 9.26, 2.79], ["Al", 6.47, 10.42, 0.47], ["Al", 8.68, 2.02, 6.63], ["Al", 3.73, 9.13, 6.82], ["Cu", 2.89, 11.67, 7.06], ["Cu", 6.85, 9.11, 10.38], ["Cu", 6.58, 1.88, 2.29], ["Cu", 9.72, 10.49, 6.77], ["Cu", 3.81, 10.43, 4.69], ["Cu", 5.28, 11.68, 10.84], ["Cu", 11.22, 6.49, 7.22], ["Cu", 6.5, 5.53, 4.79], ["Cu", 6.25, 10.82, 8.7], ["Cu", 9.77, 4.45, 6.6], ["Cu", 6.33, 10.38, 4.76], ["Cu", 11.32, 1.64, 9.61], ["Cu", 5.19, 11.44, 6.55], ["Cu", 6.83, 5.01, 0.41], ["Cu", 2.85, 8.0, 4.84], ["Cu", 5.79, 7.18, 6.49], ["Cu", 2.61, 8.06, 9.04], ["Cu", 9.58, 8.24, 7.69], ["Cu", 4.98, 8.41, 1.39], ["Cu", 1.57, 1.8, 3.03], ["Cu", 7.41, 4.08, 10.12], ["Cu", 3.19, 6.74, 2.67], ["Cu", 6.6, 6.7, 2.5], ["Cu", 5.01, 4.25, 6.46], ["Cu", 1.13, 2.93, 8.37], ["Cu", 5.26, 3.05, 8.65], ["Cu", 9.79, 0.32, 5.48], ["Cu", 1.52, 9.96, 5.39], ["Cu", 4.98, 0.5, 0.96], ["Cu", 1.41, 7.64, 6.76], ["Cu", 11.36, 5.59, 0.52], ["Cu", 4.94, 4.86, 2.86], ["Cu", 5.18, 8.23, 8.65], ["Cu", 7.41, 8.04, 4.75], ["Cu", 7.59, 11.84, 6.83], ["Cu", 9.39, 0.45, 8.45], ["Cu", 1.23, 10.31, 0.87], ["Cu", 8.04, 3.67, 5.01], ["Cu", 8.87, 5.89, 1.57], ["Cu", 0.48, 3.67, 4.06], ["Cu", 3.21, 6.2, 10.57], ["Cu", 5.05, 4.43, 10.84], ["Cu", 8.82, 5.93, 4.03], ["Cu", 8.88, 2.19, 3.03], ["Cu", 11.07, 6.28, 10.26], ["Cu", 11.25, 1.9, 2.46], ["Cu", 2.76, 8.11, 0.46], ["Cu", 10.17, 11.82, 10.76], ["Cu", 9.35, 3.07, 8.73], ["Cu", 8.89, 9.88, 11.56], ["Cu", 2.87, 0.0, 10.71], ["Cu", 0.48, 11.91, 11.09], ["Cu", 0.2, 11.64, 6.63], ["Cu", 10.0, 12.01, 3.1], ["Cu", 3.98, 2.03, 2.68], ["Cu", 4.14, 5.91, 4.92], ["Cu", 8.92, 10.33, 1.71], ["Cu", 2.88, 3.71, 11.93], ["Cu", 6.38, 6.58, 10.67], ["Cu", 1.76, 9.79, 10.64], ["Cu", 2.54, 4.41, 6.8], ["Cu", 8.67, 10.21, 8.95], ["Cu", 2.91, 11.77, 2.54], ["Cu", 6.9, 9.23, 2.62], ["Cu", 6.8, 1.86, 11.83], ["Cu", 11.93, 0.91, 4.62], ["Cu", 8.84, 3.42, 0.69], ["Cu", 11.37, 4.4, 8.72], ["Cu", 7.47, 1.03, 4.68], ["Cu", 4.57, 8.36, 11.02], ["Cu", 10.43, 2.81, 4.86], ["Cu", 1.34, 2.2, 5.92], ["Cu", 1.43, 10.03, 8.11], ["Cu", 11.25, 10.47, 4.67], ["Cu", 5.72, 2.98, 4.32], ["Cu", 10.84, 6.88, 2.67], ["Cu", 0.53, 7.84, 1.35], ["Cu", 10.08, 7.85, 0.44], ["Cu", 9.0, 1.9, 10.82], ["Cu", 11.14, 9.42, 2.41], ["Cu", 11.02, 11.47, 0.91], ["Cu", 9.98, 8.1, 5.06], ["Cu", 12.01, 8.25, 8.96], ["Cu", 0.37, 8.03, 4.21], ["Cu", 11.28, 1.64, 0.01], ["Cu", 4.98, 10.61, 2.54], ["Cu", 3.53, 6.58, 7.25], ["Cu", 2.64, 4.14, 2.37], ["Cu", 7.43, 7.36, 8.56], ["Cu", 0.64, 5.6, 2.67], ["Cu", 0.9, 4.73, 10.72]]}, "notes_on_the_results": {"doubts": ["A glass has some crystalline order, by its bonds' orientations or its Bragg peaks."]}, "run_times": ["melting and quenching, on the learned potential PET-MAD-XS, 3 runs (140 atoms): 864 to 942 s each on 4 vCPUs (Intel Xeon).", "relaxations with the learned potential PET-MAD, and not DFT, 3 runs (140 atoms): 27 to 76 s each on 4 vCPUs (Intel Xeon).", "PBEsol relaxation, in VASP, 3 runs (140 atoms): 943 to 1,395 s each on 32 vCPUs (AMD EPYC, Intel Xeon).", "r²SCAN single point with optical matrix elements, in VASP, 3 runs (140 atoms): 962 to 1,477 s each on 32 vCPUs (AMD EPYC).", "PBEsol single point with optical matrix elements, in VASP, 3 runs (140 atoms): 838 to 1,017 s each on 32 vCPUs (AMD EPYC).", "LDA single point with optical matrix elements, in VASP, 3 runs (140 atoms): 444 to 762 s each on 32 vCPUs (Intel Xeon)."]}